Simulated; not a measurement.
{"formula": "SrCo2Ga", "space_group": "P6_3/mmc", "property": "plasma frequency and Fermi velocity", "method": {"name": "r²SCAN", "program": "The DFT code and BoltzTraP2 26.3.1", "known_error": "In our tests on 28 metals, its plasma frequencies missed the measured ones by 13% in the median and were mostly too high, most of all in the magnets Fe and FeSn, at 1.7 and 2.6 times the measured."}, "notes": ["BoltzTraP2 interpolated the bands from 1072 irreducible k-points. The sums over the Fermi surface are at 300 K, without spin–orbit coupling. The plasma frequency is Drude's, unscreened. All electrons are taken to have one mean free path λ, which isn't calculated. Correlations that make electrons heavier are left out.", "These are the figures of the magnetic order that is given, and can change much with that order.", "The remaining notes are on the crystal's structure and ground state.", "r²SCAN puts the magnetic metals Cr, Fe and Co too low in energy beside many of their compounds, so one that has been made can seem unstable, most of all where that element is among its competing phases.", "r²SCAN can give a metal moments that are too large, or that the real one lacks, and can choose the wrong order."], "structure": {"cell": {"a": 4.163, "c": 10.837}, "sites": [["Sr", "2c", "1/3", "2/3", 0.25], ["Co", "4f", "1/3", "2/3", 0.517], ["Ga", "2a", 0, 0, 0]], "relaxed_in": "r²SCAN", "starting_structure": "a calculated one from the Alexandria database"}, "values": {"plasma_frequency_eV": 4.38, "rms_fermi_velocity_1e5_m_per_s": 6.66, "resistivity_times_mean_free_path_1e-16_ohm_m2": 19.0, "lowest_plasma_frequency_eV": 0.76, "highest_plasma_frequency_eV": 5.34, "resistivity_times_mean_free_path_along_best_axis_1e-16_ohm_m2": 12.9, "resistivity_times_mean_free_path_along_worst_axis_1e-16_ohm_m2": 346}, "ground_state": {"method": "r²SCAN", "program": "dft", "energy_above_hull_meV_per_atom": 116, "magnetic_order": "antiferromagnetic"}, "notes_on_the_results": {"notes": ["The plasma frequency is 5.34 eV in the ab plane and 0.76 along c, with a root mean square of 4.38. On their own k-mesh, these sums have 0.34 states per eV and atom at the Fermi level.", "The resistivity times λ is 12.9 × 10⁻¹⁶ Ω m² in the ab plane and 346 along c, with a harmonic mean of 19.0."]}, "run_times": {"this_property": ["r²SCAN single point with band energies, 8 runs (8 atoms, 720 k-points, spin-polarised): from 24 s (bands at 420 k-points) to 44 s (bands at 536 k-points) on 16 vCPUs (Intel Xeon), summing to 4.7 min.", "BoltzTraP2, band interpolation and Boltzmann transport, 4 runs (8 atoms, 8 bands): from 7 s (68 irreducible k-points) to 10 s (1,072 irreducible k-points) on 4 vCPUs (AMD EPYC), summing to 32 s.", "Together these used 77 vCPU-minutes."]}}